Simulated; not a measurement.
{"step": "Zn(N(CH3)2)(C2H5)* → Zn(N(CH3)2)* + C2H5*", "face": "Mo(110)", "about": "Part of a network of reactions for the thermal atomic layer deposition of Mo on itself. The slab was cut from the crystal at rev-vdW-DF2's lattice (a = 3.149 Å), and is 6.7 Å thick, with its lowest 50% of atoms held. In rev-vdW-DF2's tests of this slab with Cl, CO and an adatom, a finer k-mesh than the energies' moved an energy of adsorption by up to 0.03 eV (1.5%), a wider cell (where the site was the same) by 0.02 eV (0.8%), and more held layers by 0.02 eV (0.9%), where the percentages are of those energies' mean size. ", "method": "Plane-wave PAW DFT in our DFT code. rev-vdW-DF2 made the structures and vibrations, from starts that learned potentials proposed, and r²SCAN+rVV10, optB88-vdW and RPBE are single points on those structures. optB88-vdW is close kin to rev-vdW-DF2, so their agreement shows little, and RPBE has no dispersion, so it binds large fragments too weakly. A star marks what is adsorbed. Each fragment is alone in its cell on a clean face, where a film that grows is crowded and rough. Energies are electronic, with no zero-point energy unless they say so. The slab is Mo64, with its lowest 32 atoms held, in a cell of 1.12 nm² by 25 Å, with a dipole correction. Its k-mesh is 2×2 shifted for structures and 3×3 for energies, which are extrapolated from a Gaussian smearing of 0.2 eV. Each energy had a search for lower electronic states. rev-vdW-DF2's also tested for a magnet, and the other methods have spin only where it found one. Wavenumbers are with the slab held still, so by the reduced mass the stretch of a bond to one of its atoms is too low, by up to about half where that atom is much the lighter. Reactants and products are each at their lowest found, and apart, from runs that aren't among those timed here. Free molecules and solids were relaxed in rev-vdW-DF2 too, in cells and meshes of their own, and each method has one cutoff for them and the slab. Atoms count as bonded within 1.22 times the sum of their covalent radii plus 0.1 Å, and hollows of different stacking aren't told apart.", "search": "The learned potential PET-MAD began 18 scans and 40 guesses with the bonds half made, and refined the lowest, which it also tried at 24 other places. Another learned potential climbed from 32 copies of the lowest tops. DFT tried 4 of the lowest paths, and a lower one may exist. Moves between sites and conformers are taken to be faster than the step. One calculator jumped between all these structures, which is the likely cause of any warning on its trajectory's energy.", "known_errors": ["Against 15 barriers of small molecules on Ru, Rh, Ir and NiAl, derived from measurements (three are those of functionals that match molecular beams, one of them RPBE), the mean absolute error was 0.41 eV (46% of the mean size) in rev-vdW-DF2, 0.50 (55%) in r²SCAN+rVV10, 0.35 (39%) in optB88-vdW and 0.16 (18%) in RPBE. On average rev-vdW-DF2 put the 7 from the gas 0.56 eV (77%) too low, the 5 splittings on the surface 0.29 eV (31%) too low and the 3 recombinations 0.28 eV (22%) too high. In rev-vdW-DF2, 29 differences between them of over 0.2 eV (0.87 on average) were 58% off, and 86% had the right sign. So rev-vdW-DF2 missed our pass mark (0.2 eV and 25%, with differences under 50% off and 85% right in sign). RPBE met it. Trends between faces are barely tested. No measured case had a halogen, a precursor or a large ligand, or was on Mo or a silicide.", "In all 26 whole reactions that were checked against tabulated enthalpies (of metal halides, carbonyls and RuO₄), all four methods put the way from the gaseous precursor to the film too far uphill, by a mean 1.6 to 1.9 eV a molecule (47% to 57% of the mean size). Their spread doesn't show this error, and how it's shared among the steps is unknown.", "A random 162 steps were searched again on PET-MAD alone, about three times as hard and from another seed. In rev-vdW-DF2 its top was over 0.1 eV lower (about 14% of a typical barrier) in 24, and that much higher in 11. Only 10 of the lower ones were converged saddles that lead to the products, and those were at most 0.5 eV lower.", "As a test of the program alone, VASP made r²SCAN+rVV10 single points on the same structures for 1099 steps of smaller fragments without spin. Its barriers differed from our DFT code's by a mean 0.004 eV (0.6% of their mean size), and by at most 0.03."], "outcome": "The top is a saddle that was converged on DFT's forces, with a negative curvature along its mode. DFT relaxations from its two sides gave the structures before and after it. Those could stop at 0.05 eV/Å, so either may be a shelf and no true minimum.", "top_above_the_reactants_eV": {"rev-vdW-DF2": 0.31, "r²SCAN+rVV10": 0.23, "optB88-vdW": 0.38, "RPBE": 0.67, "range": "0.44 eV, 111% of their mean size (0.15 eV without RPBE)"}, "top_above_the_free_molecule_eV": {"rev-vdW-DF2": -2.36, "r²SCAN+rVV10": -2.75, "optB88-vdW": -2.39, "RPBE": -0.7, "range": "2.05 eV, 100% of their mean size (0.39 eV without RPBE)", "signs": "agree"}, "reaction_energy_eV": {"rev-vdW-DF2": -0.7, "r²SCAN+rVV10": -0.78, "optB88-vdW": -0.56, "RPBE": -0.24, "range": "0.54 eV, 95% of their mean size (0.22 eV without RPBE)", "signs": "agree"}, "rates": {"about": "By transition-state theory, at kT/h over the highest in free energy of the top and the two sides, with no tunnelling, diffusion or count of equivalent paths. Where two fragments meet, a constant is per site, and is to be multiplied by both coverages. The adsorbate's atoms vibrate harmonically on a rigid slab, with imaginary modes and those under 50 cm⁻¹ raised to that, which understates the entropy of what is loosely bound.", "°C": [200, 300, 400], "forward": {"rev-vdW-DF2_zero_point_change_to_the_top_eV": -0.05, "rev-vdW-DF2_prefactor_over_the_top_at_300_°C_per_s": "3.1e+11", "log10_rate_constant_per_s": {"rev-vdW-DF2": [8.7, 9.2, 9.5], "r²SCAN+rVV10": [9.6, 9.9, 10.1], "optB88-vdW": [8.0, 8.6, 9.0], "RPBE": [4.9, 6.1, 6.9], "range": [4.7, 3.8, 3.2], "range_without_RPBE": [1.6, 1.3, 1.1]}}, "backward": {"rev-vdW-DF2_zero_point_change_to_the_top_eV": -0.01, "rev-vdW-DF2_prefactor_over_the_top_at_300_°C_per_s": "3.1e+13", "log10_rate_constant_per_s": {"rev-vdW-DF2": [2.7, 4.6, 6.0], "r²SCAN+rVV10": [2.8, 4.7, 6.0], "optB88-vdW": [3.5, 5.3, 6.5], "RPBE": [3.9, 5.6, 6.8], "range": [1.2, 1.0, 0.8], "range_without_RPBE": [0.8, 0.7, 0.5]}}, "from_the_gas": {"about": "Of an ideal gas that is trapped at every collision, and then either leaves or takes this step, on 15 sites a nm².", "collisions_per_site_and_s_at_10_Pa": [6900.0, 6200.0, 5800.0], "log10_chance_per_collision": {"rev-vdW-DF2": [0.0, 0.0, 0.0], "r²SCAN+rVV10": [0.0, 0.0, 0.0], "optB88-vdW": [0.0, 0.0, 0.0], "RPBE": [0.0, -0.2, -0.7], "range": [0.0, 0.2, 0.7], "range_without_RPBE": [0.0, 0.0, 0.0]}}}, "in_rev-vdW-DF2": {"apart": {"Zn(N(CH3)2)(C2H5)*": "Zn to 4 Mo; N to 1 Mo", "Zn(N(CH3)2)*": "Zn to 4 Mo; N to 1 Mo", "C2H5*": "C to 3 Mo; H to 1 Mo (×3); C to 1 Mo"}, "along_the_path": {"before": {"eV_against_the_top_on_the_structures_mesh": -0.21, "parting_Zn1–C2_Å": 1.99, "bonded": "Zn to 3 Mo; N to 1 Mo"}, "top": {"eV_against_the_top_on_the_structures_mesh": 0.0, "parting_Zn1–C2_Å": 2.17, "bonded": "Zn to 3 Mo; C to 1 Mo; N to 1 Mo"}, "after": {"eV_against_the_top_on_the_structures_mesh": -0.42, "parting_Zn1–C2_Å": 3.22, "bonded": "Zn to 3 Mo; C to 2 Mo; H to 1 Mo; N to 1 Mo"}}, "at_the_top": {"bonds_to_the_slab_Å": {"Zn1–Mo(s)": [2.52, 2.69, 2.74], "C2–Mo(s)": [2.54], "N13–Mo(s)": [2.28]}, "own_bonds_Å": {"Zn1–C2": 2.17, "C2–C5": 1.53, "Zn1–N13": 1.99, "C9–N13": 1.47, "N13–C14": 1.47}, "bader_charge_e": -0.54, "bader_charges_e": {"Zn1": 0.41, "C2": -0.35, "C5": 0.03, "C9": 0.31, "N13": -1.09, "C14": 0.31}, "work_function_eV": {"clean": 4.84, "with_it": 4.01}, "d_band_centre_of_the_bonded_atoms_when_clean_eV": -0.21, "largest_move_of_a_slab_atom_Å": 0.17, "wavenumbers_cm-1": "134i 53 62 67 92 105 144 154 167 180 225 238 271 279 285 319 386 404 478 821 905 921 979 1013 1061 1104 1116 1116 1167 1187 1323 1350 1369 1393 1400 1411 1420 1425 1428 1436 2672 2803 2841 2860 2885 2890 2895 2919 2943 2962 2971", "structure_Å": "Zn1 0.00 0.00 2.09; C2 -1.97 -0.79 2.53; H3 -2.03 0.09 3.22; H4 -3.00 -0.72 2.08; C5 -1.85 -2.08 3.34; H6 -2.66 -2.17 4.09; H7 -1.89 -2.97 2.69; H8 -0.89 -2.14 3.88; C9 1.94 2.05 3.04; H10 2.67 1.34 2.61; H11 1.90 1.87 4.13; H12 2.31 3.08 2.87; N13 0.62 1.86 2.43; C14 -0.33 2.76 3.08; H15 -1.36 2.57 2.73; H16 -0.30 2.65 4.18; H17 -0.10 3.83 2.84; Mo(s) -1.24 -0.92 0.10; Mo(s) 0.62 1.77 0.15; Mo(s) 1.50 -0.91 -0.01"}}, "notes": ["No barrier was sought between the gas and its adsorbed state."], "run_times": ["a search for a fragment's poses with the learned potential PET-MAD (81 atoms): 680 s on 16 vCPUs (AMD EPYC).", "a search for a step's saddles with the learned potential PET-MAD (81 atoms): 1,117 s on 16 vCPUs (AMD EPYC).", "rev-vdW-DF2 search for a saddle and its ends in our DFT code, with the learned potential PET-MAD choosing the steps, 2 runs (81 atoms): 717 to 1,418 s each on 16 vCPUs (AMD EPYC).", "rev-vdW-DF2 relaxation of a slab in our DFT code (64 atoms): 29 s on 16 vCPUs (AMD EPYC).", "rev-vdW-DF2 single point on a slab in our DFT code, with a search for lower electronic states, 3 runs (64 to 81 atoms): 20 to 521 s each on 16 vCPUs (AMD EPYC).", "r²SCAN+rVV10 single point on a slab in our DFT code, with a search for lower electronic states, 2 runs (64 to 81 atoms): 166 to 248 s each on 16 vCPUs (AMD EPYC).", "optB88-vdW single point on a slab in our DFT code, with a search for lower electronic states, 2 runs (64 to 81 atoms): 41 to 98 s each on 16 vCPUs (AMD EPYC).", "RPBE single point on a slab in our DFT code, with a search for lower electronic states, 2 runs (64 to 81 atoms): 45 to 75 s each on 16 vCPUs (AMD EPYC).", "searches for saddles and their ends with a learned potential, and not DFT (81 atoms): 30 s on one shared H100.", "rev-vdW-DF2 force constants of an adsorbate by finite differences in our DFT code, 3 runs (81 atoms): 686 to 1,022 s each on 16 vCPUs (AMD EPYC)."]}